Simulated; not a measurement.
{"formula": "CaIn6Sn5", "space_group": "Immm", "property": "orbital make-up of the electronic states", "method": {"name": "r²SCAN, with Löwdin's projections of the states", "program": "our DFT code", "known_error": "In our tests on 61 crystals, our DFT code and VASP agreed within 0.05 eV on a centre and 1 point on a share nine times in ten, but another choice of orbitals often changes a share by 10 to 60% of itself, and typically moves a centre by 0.1 eV, or by 0.3 for an early metal's d and 0.7 for a metal's p."}, "notes": ["Our DFT code projects the states on free atoms' orbitals, made orthogonal by Löwdin's method, and our own script averages over energy, so counts and shares are approximate.", "A shell's centre is the mean energy of the middle 80% of its filled states, over all its element's atoms, and its marks are the means around their 10% and 90% points. Its count includes its share of the bonds, so a formally empty shell has one too.", "Energies are from the Fermi level, and states are counted down to −17 eV. A shell may have gaps between its marks, so its centre is a mean and needn't be a level. Weight in a distant band can pull a mark far out, and the centre too.", "Densities of states are of both spins, and are converged to about 5%, except beside narrow peaks and in dips. Those at the Fermi level are averaged over about 0.1 eV, so beside a steep edge they take in its tail.", "The rest of the states lies in shells that aren't named, such as most elements' outer s, or in no orbital, as between the atoms. Most metals' empty p shells aren't projected on, so their neighbours' counts and shares take in part of that weight.", "The empty d shell of Ca is projected on for the shares, and not for the counts.", "The d shell of Ca is wide enough to take in part of the neighbours' states, so its weight at the Fermi level can be too high.", "These states are calculated without spin–orbit coupling, which would split In 5p and Sn 5p.", "The remaining notes are on the crystal's structure and ground state.", "r²SCAN puts grey tin, the reference for Sn, about 0.1 eV per atom too far below white tin, the metal (against the real difference in Mehl et al., arXiv:2010.07168). So a metal's formation energy can be about 0.1 eV too high for each Sn atom, as our fit to measured intermetallics also finds, with a wide scatter. That changes its energy above the hull only where elemental Sn is a competing phase."], "structure": {"cell": {"a": 4.405, "b": 10.051, "c": 14.544}, "sites": [["Ca", "2a", 0, 0, 0], ["In", "4h", 0, 0.2403, 0.5], ["In", "8l", 0, 0.2432, 0.1682], ["Sn", "2d", 0.5, 0, 0.5], ["Sn", "4i", 0, 0, 0.3413], ["Sn", "4j", 0.5, 0, 0.1814]], "relaxed_in": "r²SCAN", "starting_structure": "a calculated one from the Alexandria database"}, "values": {"filled_shells": {"In 5s": {"electrons_per_atom": 1.4, "centre_eV": -4.64, "lower_mark_eV": -8.3, "upper_mark_eV": -1.2}, "In 5p": {"electrons_per_atom": 1.8, "centre_eV": -3.6, "lower_mark_eV": -8.6, "upper_mark_eV": -0.6}, "Sn 5s": {"electrons_per_atom": 1.6, "centre_eV": -6.56, "lower_mark_eV": -9.8, "upper_mark_eV": -1.9}, "Sn 5p": {"electrons_per_atom": 2.4, "centre_eV": -3.13, "lower_mark_eV": -7.7, "upper_mark_eV": -0.6}}, "states_at_the_fermi_level_per_eV_per_atom": 0.46, "mean_states_per_eV_per_atom_in_ranges_from_the_fermi_level": {"−1.5 to 0 eV": 0.45, "−0.3 to 0 eV": 0.47, "0 to 0.3 eV": 0.48, "0 to 1.5 eV": 0.5}, "shares_at_the_fermi_level_percent": {"Sn 5p": 35, "In 5p": 34, "In 5s": 13, "Sn 5s": 8, "Ca 3d": 6, "the rest": 4}, "states_at_the_fermi_level_per_eV_per_atom_of_its_element": {"Ca 3d": 0.35, "In 5s": 0.12, "In 5p": 0.31, "Sn 5s": 0.094, "Sn 5p": 0.39}}, "ground_state": {"method": "r²SCAN", "program": "our DFT code", "energy_above_hull_meV_per_atom": 109, "magnetic_order": "none"}, "notes_on_the_results": {"notes": ["Within 1.5 eV of the Fermi level the density of states, per eV and atom and averaged over about 0.1 eV, is highest (0.68) at the upper end of that range. Within 1.5 eV of the Fermi level it is lowest (0.42) at −0.75 eV."]}, "run_times": {"this_property": ["Our DFT code, r²SCAN single point with density of states, 2 runs (12 atoms, 9×9×9 k-mesh, 16×16×16 k-mesh for the density of states): 99 s to 1.9 min each on 16 vCPUs (AMD EPYC).", "Of these, the runs added for the analysis of the shells (methods run: r²SCAN) used 30 vCPU-minutes.", "Of these, the runs added for the analysis of the Fermi level (methods run: r²SCAN) used 26 vCPU-minutes.", "A calculation may also rest on runs that weren't added for it."]}}